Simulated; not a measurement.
{"formula": "K3PO3S", "space_group": "R3c", "property": "spin–orbit splittings at the band edges", "method": {"name": "r²SCAN with spin–orbit coupling", "program": "dft", "known_error": "In our tests on 11 semiconductors with no atom heavier than tellurium, r²SCAN's split-off energies were typically 5% under the measured ones (in Carrier and Wei, arXiv:cond-mat/0403409), while its gaps are usually too narrow, and its spin splittings have had only one test against measurement (Sakano et al., arXiv:1205.3005)."}, "notes": ["The bands, and so the gap, were made self-consistent with spin–orbit coupling, with no atom moved.", "The remaining notes are on the crystal's structure and ground state.", "The gap in r²SCAN is typically 20 to 30% too narrow, by our tests."], "caution": "The crystal's structure or ground state is in some doubt; see the notes after the results.", "structure": {"cell": {"a": 9.295, "c": 13.035}, "sites": [["K", "18b", 0.0015, 0.311, 0], ["P", "6a", 0, 0, 0.2887], ["O", "18b", 0.0081, 0.1616, 0.8237], ["S", "6a", 0, 0, 0.1262]], "relaxed_in": "r²SCAN", "starting_structure": "a calculated one, made by putting other elements into a structure from the Materials Project or the Crystallography Open Database and relaxing it with the learned potential PET-OMat"}, "values": {"r²SCAN_gap_without_the_coupling_eV": 4.36, "r²SCAN_gap_with_the_coupling_eV": 4.34, "valence_top_at": "Γ", "conduction_bottom_at": "Γ", "valence_spin_splitting_meV": 0, "valence_spin_splitting_coefficient_α_eV_Å": "under 0.05", "conduction_spin_splitting_meV": 0, "conduction_spin_splitting_coefficient_α_eV_Å": "under 0.05"}, "ground_state": {"method": "r²SCAN", "program": "dft", "energy_above_hull_meV_per_atom": 12, "magnetic_order": "none"}, "notes_on_the_results": {"notes": ["Without the coupling, neither edge is a threefold level that lies clear of the other bands, so no split-off energy is given.", "Spins at the valence edge: the band's two branches lie within 1 meV of each other. Near Γ they have no splitting that is linear in k, or one with a coefficient under 0.05 eV Å.", "Spins at the conduction edge: the band's two branches lie within 1 meV of each other. Near Γ they have no splitting that is linear in k, or one with a coefficient under 0.05 eV Å.", "The remaining notes are on the crystal's structure and ground state.", "The crystal lies 12 meV per atom above another structure of this formula, one from OQMD in space group P2_1/m."]}, "run_times": {"this_property": ["r²SCAN+SOC single point with band energies (16 atoms, 32 k-points, with a search for the band edges over many further k-points): 26 s on 16 vCPUs (AMD EPYC)."]}}